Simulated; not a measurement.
{"material": "P6/mmm LaGa₂(0001) on P-31c Ti₆O(0001)", "family": "joints between two conductors", "design": {"substrate": "Ti6O", "film": "LaGa2", "fit": 1}, "method": "One abrupt interface between two stoichiometric slabs in vacuum, at 0 K, with the film strained to the substrate. Each crystal was relaxed beforehand in r²SCAN+rVV10 in VASP. The learned potential PET-MAD ranked its faces and endings, and with D3 chose the arrangement, and but for a ferromagnet set the film's thinning and inner displacements and each slab's far face, which DFT holds as they are. r²SCAN+rVV10 in our DFT code (PAW, 480 eV, dipole correction) relaxed up to 6 Å on each side of the interface, and the same atoms of each slab alone, for up to three pairs of endings. The values are those of the pair with the highest work of separation less what its two cuts cost in the potential.", "check_against_measurements": {"summary": "The works were compared with published values for 30 pairs. The 6 pairs of solid elements, whose values rest on estimated surface energies, were 0.27 J/m² off (root mean square), but the 24 of a metal on a carbide, nitride or boride, mostly measured as liquid drops and then raised by 28% (the median by which the solid metals' calculated surface energies exceed their liquids' measured surface tensions), were 1.3 J/m² too high on average, and their differences hardly beat predicting none (1.15 against 1.26 J/m²). The work functions of 41 faces, nearly all of elements, were 0.31 eV off, and 0.11 eV too low on average. Works between other compounds, and the distance, are unchecked. About a fifth of the library was added after this comparison: most of its magnets, ordered alloys and semimetals, every crystal of over 24 atoms, and those with Pr, Nd or a noble gas.", "properties": {"work of separation": {"bar": "missed, with an error in a change of 1.18 J/m², against a bar of 0.45 and 1.44 for predicting no change", "least_change_taken_as_resolved": "1.45 J/m²"}, "contact potential": {"bar": "missed, with an error in a change of 0.41 eV, against a bar of 0.30 and 0.82 for predicting no change", "least_change_taken_as_resolved": "0.45 eV"}}}, "known_limit": "Where a line on other endings gives only their values, their warnings weren't printed. Such an ending may have a field, charge in its bands, next to no gap or rearranged atoms, as about half of those in a test of junctions did.", "warnings": ["Nothing tests whether the two crystals would react, or whether this interface could be grown. Other faces, endings or oxygen contents can give very different values."], "substrate": {"formula": "Ti6O", "space_group": "P-31c", "lattice_lengths_A": [5.097, 5.097, 9.437], "face": "(0001)", "cells_in_the_ending": 1, "outer_planes_before_relaxing": "Ti₃, Ti₃ at 2.2 Å", "bare_work_function_eV": 4.65}, "film": {"formula": "LaGa2", "space_group": "P6/mmm", "lattice_lengths_A": [4.283, 4.283, 4.457], "face": "(0001)", "cells_in_the_ending": 1, "outer_planes_before_relaxing": "Ga₂, La at 2.2 Å", "bare_work_function_eV": 4.2}, "fit": "4 cells of LaGa₂(0001) on 3 of Ti₆O(0001), with [2-1-10] along [1-100], in 67.5 Å² and 99 atoms; the film is strained by +3.1% and +3.1% in the plane and −3.4% along its normal", "values": {"work_of_separation_J_per_m2": 3.4, "shortest_distance_across_A": 2.61, "contact_potential_eV": -0.45}, "standard_errors": {}, "definitions": {"work_of_separation_J_per_m2": "The energy to part the interface into two relaxed slabs, with the film still strained.", "shortest_distance_across_A": "The shortest distance between an atom of the substrate and one of the film.", "contact_potential_eV": "The film's work function less the substrate's, on the bare faces that join."}, "search": ["the learned potential PET-MAD, with D3's dispersion, relaxed 32 placings of 4 pairs of endings, and has a work of separation of 3.38 J/m² for this one", "Ti₆O ends, before relaxing and in one cell of its face, in Ti₃, Ti₃ at 2.2 Å", "LaGa₂ ends, before relaxing and in one cell of its face, in Ga₂, La at 2.2 Å"], "other_endings": ["in the same DFT with LaGa₂ ending in La, Ga₂ at 2.2 Å, which ranks 1.05 J/m² behind: contact potential −1.39 eV and work of separation 2.35 J/m²", "in the same DFT with Ti₆O ending in O, Ti₃ at 1.2 Å and LaGa₂ ending in La, Ga₂ at 2.2 Å, which ranks 1.32 J/m² behind: contact potential −0.84 eV and work of separation 2.07 J/m²"], "bonding": "shortest distance across 2.61 Å (Ga–Ti, the film's atom first); contacts within 1.17 times their covalent radii and 0.7 Å of both atoms' shortest: Ga–Ti 35.6 per nm² at 2.61–3.10 Å", "structure": {"cell_A": [[0.0, 8.829, 0.0], [-7.646, -4.414, 0.0], [0.0, 0.0, 38.4]], "symbols": "O Ti Ti Ti Ti Ti Ti O Ti Ti Ti Ti Ti Ti O Ti Ti Ti Ti Ti Ti O Ti Ti Ti Ti Ti Ti O Ti Ti Ti Ti Ti Ti O Ti Ti Ti Ti Ti Ti O Ti Ti Ti Ti Ti Ti O Ti Ti Ti Ti Ti Ti O Ti Ti Ti Ti Ti Ti La Ga Ga La Ga Ga La Ga Ga La Ga Ga La Ga Ga La Ga Ga La Ga Ga La Ga Ga La Ga Ga La Ga Ga La Ga Ga La Ga Ga", "substrate_atoms": 63, "positions_from_the_learned_potential_A": [[-2.55, 1.47, 6.56], [-1.73, 2.89, 7.57], [-1.73, 0.05, 7.57], [-4.2, 1.46, 7.56], [-5.94, 1.48, 9.79], [-5.94, 4.4, 9.79], [-3.42, 2.94, 9.79], [-5.1, 2.94, 11.01], [-4.26, 1.48, 12.24], [-4.25, 4.4, 12.24], [-6.78, 2.95, 12.24], [-3.42, 2.92, 14.48], [-3.4, 0.0, 14.5], [-0.86, 1.44, 14.47], [-2.56, 1.45, 15.68], [-1.7, 2.95, 16.74], [-1.73, 0.02, 16.96], [-4.22, 1.44, 16.95], [-5.96, 1.55, 19.19], [-5.96, 4.4, 19.19], [-3.29, 2.96, 18.98], [-5.1, 5.88, 6.56], [-4.28, -1.52, 7.57], [-4.28, 4.46, 7.57], [-6.74, -2.95, 7.56], [-0.84, 1.48, 9.79], [-0.84, 4.4, 9.79], [-5.97, -1.47, 9.79], [-0.0, 2.94, 11.01], [-6.81, -2.93, 12.24], [-6.8, -0.02, 12.24], [-1.68, 2.95, 12.24], [-5.92, -1.47, 14.54], [-5.93, 4.45, 14.52], [-3.41, 5.89, 14.54], [-5.08, -2.9, 15.77], [-4.24, -1.49, 17.11], [-4.23, 4.47, 16.96], [-6.76, -2.89, 16.96], [-0.89, 1.59, 18.98], [-0.89, 4.34, 18.97], [-5.92, -1.44, 19.45], [-0.0, 5.88, 6.56], [-6.83, 2.89, 7.57], [-6.82, 0.05, 7.57], [-1.65, 5.88, 7.56], [-3.39, 5.9, 9.79], [-3.39, -0.02, 9.79], [-0.87, 7.35, 9.79], [-2.55, -1.47, 11.01], [-1.71, 5.9, 12.24], [-1.7, -0.02, 12.24], [-4.23, -1.46, 12.24], [-0.83, 7.35, 14.49], [-0.83, 4.45, 14.49], [-5.96, 1.47, 14.49], [-7.64, 1.49, 15.72], [-6.78, 2.95, 16.93], [-6.77, 0.03, 16.96], [-1.69, 5.92, 16.96], [-3.38, 5.91, 19.46], [-3.38, 0.01, 19.45], [-0.78, 7.39, 19.19], [-6.79, -1.43, 31.84], [-5.52, 0.78, 30.03], [-4.24, -1.43, 30.03], [-6.79, -1.43, 27.76], [-5.52, 0.78, 25.71], [-4.24, -1.43, 25.71], [-6.91, -1.43, 23.47], [-5.44, 0.67, 21.6], [-4.24, -1.43, 21.8], [-6.79, 2.99, 31.84], [-5.52, 5.19, 30.03], [-4.24, 2.98, 30.03], [-6.79, 2.99, 27.76], [-5.52, 5.2, 25.71], [-4.24, 2.99, 25.71], [-6.78, 2.98, 23.43], [-5.46, 5.31, 21.6], [-4.4, 3.0, 21.33], [-2.97, 0.78, 31.84], [-1.7, 2.98, 30.03], [-0.42, 0.78, 30.03], [-2.96, 0.78, 27.76], [-1.69, 2.99, 25.71], [-0.42, 0.78, 25.71], [-2.9, 0.89, 23.48], [-1.69, 2.98, 21.21], [-0.34, 0.64, 21.34], [-2.97, 5.2, 31.84], [-1.7, 7.4, 30.03], [-0.42, 5.19, 30.03], [-2.96, 5.2, 27.76], [-1.69, 7.4, 25.71], [-0.42, 5.2, 25.71], [-2.9, 5.09, 23.48], [-1.81, 7.4, 21.61], [-0.34, 5.32, 21.31]], "relaxed_positions_A": [[-2.55, 1.47, 6.56], [-1.73, 2.89, 7.57], [-1.73, 0.05, 7.57], [-4.2, 1.46, 7.56], [-5.94, 1.48, 9.79], [-5.94, 4.4, 9.79], [-3.42, 2.94, 9.79], [-5.1, 2.94, 11.01], [-4.26, 1.48, 12.24], [-4.25, 4.4, 12.24], [-6.78, 2.95, 12.24], [-3.42, 2.92, 14.48], [-3.41, 0.01, 14.49], [-0.87, 1.44, 14.48], [-2.57, 1.45, 15.69], [-1.7, 2.94, 16.81], [-1.74, 0.02, 16.98], [-4.22, 1.44, 16.98], [-5.96, 1.54, 19.17], [-5.97, 4.39, 19.17], [-3.32, 2.95, 19.03], [-5.1, 5.88, 6.56], [-4.28, -1.52, 7.57], [-4.28, 4.46, 7.57], [-6.74, -2.95, 7.56], [-0.84, 1.48, 9.79], [-0.84, 4.4, 9.79], [-5.97, -1.47, 9.79], [-0.0, 2.94, 11.01], [-6.81, -2.93, 12.24], [-6.8, -0.02, 12.24], [-1.68, 2.95, 12.24], [-5.94, -1.48, 14.51], [-5.94, 4.45, 14.5], [-3.42, 5.88, 14.51], [-5.09, -2.92, 15.75], [-4.25, -1.48, 17.05], [-4.22, 4.48, 16.98], [-6.76, -2.89, 16.98], [-0.89, 1.55, 19.03], [-0.89, 4.35, 19.03], [-5.92, -1.45, 19.35], [-0.0, 5.88, 6.56], [-6.83, 2.89, 7.57], [-6.82, 0.05, 7.57], [-1.65, 5.88, 7.56], [-3.39, 5.9, 9.79], [-3.39, -0.02, 9.79], [-0.87, 7.35, 9.79], [-2.55, -1.47, 11.01], [-1.71, 5.9, 12.24], [-1.7, -0.02, 12.24], [-4.23, -1.46, 12.24], [-0.84, 7.35, 14.48], [-0.84, 4.45, 14.49], [-5.96, 1.47, 14.48], [-7.64, 1.49, 15.72], [-6.8, 2.94, 16.94], [-6.79, 0.01, 16.96], [-1.7, 5.9, 16.96], [-3.39, 5.92, 19.36], [-3.41, -0.01, 19.38], [-0.79, 7.38, 19.17], [-6.79, -1.44, 31.89], [-5.51, 0.76, 30.08], [-4.24, -1.44, 30.08], [-6.78, -1.44, 27.81], [-5.51, 0.77, 25.76], [-4.24, -1.44, 25.76], [-6.93, -1.43, 23.47], [-5.44, 0.65, 21.58], [-4.24, -1.44, 21.67], [-6.79, 2.98, 31.89], [-5.51, 5.18, 30.08], [-4.24, 2.97, 30.08], [-6.78, 2.98, 27.81], [-5.51, 5.18, 25.76], [-4.24, 2.98, 25.76], [-6.79, 2.97, 23.47], [-5.44, 5.3, 21.58], [-4.41, 2.98, 21.41], [-2.97, 0.77, 31.89], [-1.69, 2.97, 30.08], [-0.42, 0.76, 30.08], [-2.96, 0.77, 27.81], [-1.69, 2.98, 25.76], [-0.41, 0.77, 25.76], [-2.89, 0.89, 23.47], [-1.7, 2.96, 21.26], [-0.32, 0.62, 21.41], [-2.97, 5.18, 31.89], [-1.69, 7.39, 30.08], [-0.42, 5.18, 30.08], [-2.96, 5.18, 27.81], [-1.69, 7.39, 25.76], [-0.41, 5.18, 25.76], [-2.88, 5.06, 23.47], [-1.83, 7.4, 21.58], [-0.33, 5.34, 21.38]], "largest_force_eV_per_A": 0.033}, "run_times": ["structure search with the learned potential PET-MAD and D3 (99 atoms): 172 s on 16 vCPUs (Intel Xeon).", "r²SCAN+rVV10 relaxation of a slab in our DFT code, 3 runs (36 to 99 atoms): 136 to 850 s each on 16 vCPUs (AMD EPYC, Intel Xeon).", "r²SCAN+rVV10 single point of a slab in our DFT code, 3 runs (36 to 99 atoms): 79 to 637 s each on 16 vCPUs (AMD EPYC, Intel Xeon).", "r²SCAN+rVV10 relaxation of a slab in our DFT code, 4 runs (63 to 99 atoms): 67 to 379 s each on 16 vCPUs (AMD EPYC, Intel Xeon).", "r²SCAN+rVV10 single point of a slab in our DFT code, 4 runs (63 to 99 atoms): 65 to 255 s each on 16 vCPUs (AMD EPYC, Intel Xeon)."]}